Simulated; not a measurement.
{"formula": "Cr2B", "space_group": "Fddd", "property": "dilute substitutional solute", "of": {"solute": "Hf", "on_the_site_of": "Cr"}, "method": {"name": "r²SCAN supercell, relaxed in a fixed cell and corrected for its strain", "program": "dft", "known_error": "In pure non-magnetic metals, plain r²SCAN missed 22 measured heats of solution by 0.13 eV on average and up to 0.5, 32 changes of volume by 0.6 Å³ and up to 3.8, with transition metals' the worst, and 18 bindings with a vacancy by 0.07 eV and up to 0.2, and all three heats at saturation were 0.3 to 0.7 eV too high; no compound was checked; no magnet was checked in this functional."}, "notes": ["One atom of Hf took the place of one of Cr in an antiferromagnetic supercell of 96 atoms that repeats every 9.7 Å, and the atoms were relaxed in the fixed cell. Each of two unlike sites was calculated.", "An element's sites are numbered in the order in which the structure lists them.", "The remaining notes are on the crystal's structure and ground state.", "r²SCAN puts the magnetic metals Cr, Fe and Co too low in energy beside many of their compounds, so one that has been made can seem unstable, most of all where that element is among its competing phases.", "r²SCAN can give a metal moments that are too large, or that the real one lacks, and can choose the wrong order."], "caution": "The crystal's structure or ground state is in some doubt; see the notes after the results.", "values": {"heat_of_solution_from_its_element_eV": null, "heat_of_solution_at_saturation_eV": null, "change_of_volume_Å3_per_solute_atom": null}, "structure": {"origin_choice": 2, "cell": {"a": 4.228, "b": 7.338, "c": 14.582}, "sites": [["Cr", "16f", 0.125, 0.2908, 0.125], ["Cr", "16g", 0.125, 0.125, 0.5412], ["B", "16g", 0.125, 0.125, 0.2505]], "relaxed_in": "r²SCAN", "starting_structure": "a calculated one from the Materials Project"}, "ground_state": {"method": "r²SCAN", "program": "dft", "energy_above_hull_meV_per_atom": 58, "magnetic_order": "antiferromagnetic"}, "notes_on_the_results": {"notes": ["With the Hf on Cr1, a check fails. It changes the moments of atoms over 5.0 Å away by up to 0.5 μB, so the supercell has left the crystal's magnetic state. With the Hf on Cr2, a check fails. It changes the moments of atoms over 5.0 Å away by up to 0.3 μB, so the supercell has left the crystal's magnetic state. So the numbers below are only as calculated, and none counts as a value.", "Its heat of solution on Cr1 is 1.08 eV, counted from hcp Hf (space group P6_3/mmc). By these energies the host lies above a mixture of other phases, and so can't grow in equilibrium. The conditions that those would set stand in for its growth, with a chemical potential, counted from the element at 0 K, of 0.00 eV for Cr. The heat would be 1.08 eV on Cr2. At saturation the heat on Cr1 is 2.59 eV, with chemical potentials, counted from the elements at 0 K, of −1.51 eV for Hf and 0.00 eV for Cr, in equilibrium with elemental Cr, solid CrB from the Materials Project and solid HfB₂ from the Materials Project. The higher the heat at saturation, the less dissolves there. The other elements' sites weren't calculated, and may be cheaper. The host lies 58 meV per atom above its competing phases of other formulas, and is taken as level with them for the chemical potentials, which is a convention: setting them by the host and some of those phases could move a heat by many times that much.", "With the Hf on Cr1, relaxing moves the nearest atoms: 4 B by 0.15 Å outwards on average; 3 Cr by 0.11 Å outwards on average. The Hf ends 0.05 Å off the site, and as nearest neighbours has 4 B at 2.35 Å and 11 Cr at 2.54 to 2.78 Å. By the cell's stress and the host's bulk modulus, each atom of Hf would swell the crystal by 11.5 Å³, or 122% of a mean atom's volume. For the fixed cell's strain, 0.05 eV has been taken off its energy there. For a large misfit, larger cells changed the heats by up to 0.2 eV in our three tests, and may change them by more. The Hf itself has next to no moment. The cell has a net moment of 1.66 μB.", "No site between the atoms was calculated. Each cell was relaxed again after the Hf had been pushed 0.3 Å off its place, so that no symmetry could hold it. That gained no more than 0.02 eV. A lower form may still have been missed. Zero-point motion and the entropy of vibrations are left out.", "The remaining notes are on the crystal's structure and ground state.", "In its magnetic order, a distortion shifts atoms by up to 0.02 Å, which is averaged out in the structure that is given."]}, "run_times": {"this_property": ["Choice of a supercell: 2 s on 16 vCPUs (AMD EPYC).", "r²SCAN single point (12 atoms, 1,280 k-points, spin-polarised): 2.3 min on 16 vCPUs (AMD EPYC).", "r²SCAN single point, 2 runs (12 atoms, 1,280 k-points, spin-polarised): 2.0 to 2.3 min each on 16 vCPUs (AMD EPYC).", "r²SCAN single point, 4 runs (96 atoms, 160 k-points, spin-polarised): 12 to 19 min each on 32 vCPUs (AMD EPYC), summing to 59 min.", "r²SCAN relaxation in a fixed cell, 6 runs (96 atoms, 24 k-points, spin-polarised): from 7.6 min (5 steps) to 11 min (7 steps) on 16 vCPUs (AMD EPYC), summing to 58 min.", "Together these used 49 vCPU-hours.", "Its runs, timed or not, include those on the perfect crystal, but not any shared ones behind its elements' energies and its competing phases."]}}